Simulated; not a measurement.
{"formula": "SO3", "space_group": "P2_1/c", "property": "point defect", "of": {"defect": "interstitial H"}, "method": {"name": "r²SCAN+rVV10 supercell at one k-point, searched from several starting structures in PBEsol, corrected for its size, and set against HSE06's band edges", "program": "VASP 6.6.1, with our DFT code for the band edges and the permittivity, and pydefect 0.10.1 for the correction"}, "notes": ["Charges from +1 to −3 were calculated, in a supercell of 64 atoms whose images lie 9.7 Å apart. There, at one mean-value k-point, away from Γ, VASP relaxed 19 defect structures with PBEsol, and then, with r²SCAN+rVV10, the best at each charge that the defect held. A relaxation stops, often at its first step in the second functional, once it is predicted to gain under 4 meV more in the first or 8 meV in the second, and that gain is counted. One that runs out of steps may have up to 50 meV left. The size correction (after Kumagai and Oba) uses a static permittivity of 2.6 to 9.7 by axis.", "Only its likeliest places were calculated, so a lower one may have been missed. Only the nearest neighbours are listed, so longer bonds may be left out.", "The remaining notes are on the crystal's structure and ground state.", "The gap in r²SCAN+rVV10 is typically 20 to 30% too narrow, by our tests."], "caution": "Some of these results are doubtful; see the notes after them.", "values": {"stable_charges": null, "transition_levels": null, "formation_energy_with_fermi_level_at_valence_band_top_eV": null, "formation_energy_with_fermi_level_in_mid_gap_eV": null}, "structure": {"cell": {"a": 6.062, "b": 4.03, "c": 8.849, "beta": 109.94}, "sites": [["S", "4e", 0.1807, 0.0239, 0.295], ["O", "4e", 0.0029, 0.2269, 0.6645], ["O", "4e", 0.2868, 0.196, 0.4403], ["O", "4e", 0.2977, 0.6473, 0.7059]], "relaxed_in": "r²SCAN+rVV10", "starting_structure": "a measured one from the Crystallography Open Database"}, "ground_state": {"method": "r²SCAN+rVV10", "program": "our DFT code", "energy_above_hull_meV_per_atom": 0, "magnetic_order": "none"}, "notes_on_the_results": {"notes": ["The band edges are HSE06's, by our DFT code, 7.5 eV apart. Aligned by the mean electrostatic potential, HSE06's valence-band top lies 0.84 eV below r²SCAN+rVV10's, and its conduction-band bottom 0.63 eV above r²SCAN+rVV10's, whose gap is 6.02 eV with the supercell's settings. Unless it is said below, a deep level stays put while those edges move, so its depth changes by that edge's shift.", "The defect's levels aren't settled, since at a charge of −1 the whole cell rearranged. Started from the same rearrangement, the perfect supercell gains nothing that matters in PBEsol, so the rearrangement is the defect's own, and reaches too far for this cell.", "The study goes on without counting those runs of the defect, so none of the numbers below is settled. As the Fermi level rises through the gap, the defect's charge goes from +1 to 0, then −1, then −2, then −3. (+1/0) isn't settled: it comes out 2.97 eV above the valence-band top and 4.51 eV below the conduction-band bottom, but would move towards the trapped hole's level by as much as that one is too deep. The crossing (+1/−1) doesn't depend on that, and lies 3.40 eV above the valence-band top. (0/−1) lies 3.84 eV above the valence-band top and 3.65 eV below the conduction-band bottom: its hole traps itself on and around one O (one with 1 S neighbour). That comes from the closed shell's own orbital, counted from the band edge, which avoids the self-interaction that spreads such a carrier. This level moves with that edge, so HSE06's shift is no part of its depth. In our tests a carrier that spreads this far over its neighbours came out 0.2 to 0.3 eV too deep in a cell of the usual size. (−1/−2) lies 4.42 eV above the valence-band top and 3.06 eV below the conduction-band bottom. (−2/−3) lies 4.52 eV above the valence-band top and 2.96 eV below the conduction-band bottom.", "At a charge of +1, it has 1 O at 1.03 Å. At a charge of −1, it has 1 O at 1.01 Å, and 2 O atoms have moved 0.9 to 1.0 Å away from it. At a charge of −2, with one unpaired electron and 88% of the atoms' spin on one S and four O, it has 2 O at 1.10 to 1.32 Å, and one S atom has moved 1.1 Å away from it. At a charge of −3, it has 1 O at 1.08 Å, and one S atom has moved 1.1 Å away from it. At a charge of 0 the defect has the trapped hole. 27% of its orbital is on one O, with 38% in all on two more O and 24% on one S nearby. The first O's bond to S, of 1.43 Å, hardly changes. Of the atoms that hold it, one O and one S close from 2.30 to 1.70 Å. Two other bonds of 1.84 to 2.30 Å, each between one O and one S, shorten by between 0.20 and 0.60 Å.", "Formation energy, not settled: 1.09 eV with the Fermi level in mid-gap (−1.88 eV at the valence-band top and −8.59 eV at the conduction-band bottom), under the conditions of growth that favour the defect most, with a chemical potential, counted from the element at 0 K, of −1.26 eV for H, in equilibrium with solid SO₂ from the Materials Project and solid H₂SO₄ from the Materials Project. Steam and other gaseous compounds are counted only as solids at 0 K, so in a crystal that hydrogen reduces easily the true energy is higher. Where the energy is below zero, the defect would form until it had moved the Fermi level. From H₂ gas at 1000 K and 1 bar, whatever else that would form, H⁺ costs −2.43 eV with the Fermi level at the valence-band top.", "At a charge of 0 the defect can capture an electron from the conduction-band bottom, which frees 3.65 eV. Its luminescence isn't settled, since its levels aren't, so these numbers are only for information. The atoms then move, by 4.0 amu^½ Å in mass-weighted distance, and give 1.94 eV to phonons, so the emission peaks at 1.70 eV. Of that relaxation, 0.44 eV is the correction for the cell's size, mostly for the ions' polarisation beyond it. The motion and its forces are only those within the cell. By the forces that set off that motion, the phonons' mean energy is 109 meV, and so the Huang–Rhys factor is 18. That makes the band 1.08 eV wide at half its height in the cold, and 1.10 eV at 300 K. The two states' parabolas cross 0.37 eV up, which is the classical barrier to capture without light. Any error in HSE06's gap passes into these energies.", "At a charge of −1 and −3 at least one starting structure didn't settle, or rearranged the whole cell, and is left out.", "These further numbers aren't settled. Another state at a charge of −1 isn't counted, since the whole cell rearranged. If it is counted, then by r²SCAN+rVV10's own states, at +1, 0, −1, −2 and −3, without the trapped one, (+1/−1) lies 3.03 eV above the valence-band top, and (−1/−3) lies 2.64 eV below the conduction-band bottom. The formation energy in mid-gap is then 0.44 eV, under the conditions of growth that favour the defect most.", "The remaining notes are on the crystal's structure and ground state.", "Its volume ends 8% smaller than in the measured structure from which it began. The calculation leaves out thermal and zero-point expansion."], "on_the_method": {"known_error": "This sort of defect wasn't checked systematically, but donors' levels deeper than 0.1 eV were 0.4 eV from measured ones on average, and anion vacancies' 0.6 eV; formation energies were 0.5 eV off for Schottky and Frenkel pairs, nearly all in halides, and a like calculation of neutral oxygen vacancies was 0.8 eV off."}}, "run_times": {"this_property": ["Our DFT code, r²SCAN single point (16 atoms, 50 k-points): 6 s on 4 vCPUs (AMD EPYC).", "Our DFT code, r²SCAN single point (16 atoms, 200 k-points): 7 s on 16 vCPUs (AMD EPYC).", "Our DFT code, r²SCAN single point with band energies (16 atoms, 50 k-points, bands at 112 k-points): 8 s on 16 vCPUs (AMD EPYC).", "Our DFT code, r²SCAN single point with band energies, 2 runs (16 atoms): 10 s (50 k-points, bands at 21 k-points) and 11 s (96 k-points, bands at 4 k-points) on 4 vCPUs (AMD EPYC).", "Our DFT code, HSE06 single point with band energies (16 atoms, 45 k-points, bands at 1 k-point): 40 s on 16 vCPUs (AMD EPYC).", "Our DFT code, r²SCAN DFPT Γ-point phonons, permittivity and Born charges with their ground state (16 atoms, 50 k-points, further k-points of its own for the field's response): 22 s on 16 vCPUs (AMD EPYC).", "pydefect, finite-size charge corrections, 27 runs: 2 to 3 s each on 4 vCPUs, summing to 58 s.", "Its runs, timed or not, include those on the perfect crystal, and any on an element, but not those behind its hull of competing phases."]}}